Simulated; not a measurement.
{"formula": "Tl3CoBr5", "space_group": "I4/mcm", "property": "altermagnetism and spin splitting", "method": {"name": "r²SCAN+U+rVV10 (U = 2.3 eV on Co)", "program": "dft", "known_error": "Its classing of a given order agreed with a second analysis for all 137 antiferromagnets in our tests, so it is as sure as the calculated order and structure."}, "notes": ["The values leave out spin–orbit coupling.", "The remaining notes are on the crystal's structure and ground state.", "In our tests on five chlorides and bromides, the gap in r²SCAN with a U was up to 1.5 eV too narrow.", "With spin–orbit coupling a gap in r²SCAN+U+rVV10 is usually too narrow, so it needn't be nearer the real one than the gap without.", "r²SCAN+U+rVV10 can choose the wrong magnetic order, or give one to a crystal that really has none."], "values": {"is_altermagnet": false, "largest_spin_moment_within_a_sphere_μB": 2.59}, "structure": {"cell": {"a": 8.522, "c": 15.248}, "sites": [["Tl", "4a", 0, 0, 0.25], ["Tl", "8h", 0.1508, 0.6508, 0], ["Co", "4b", 0, 0.5, 0.25], ["Br", "4c", 0, 0, 0], ["Br", "16l", 0.1575, 0.6575, 0.3473]], "relaxed_in": "r²SCAN+U+rVV10 (U = 2.3 eV on Co)", "starting_structure": "a calculated one from the Alexandria database"}, "ground_state": {"method": "r²SCAN+U+rVV10", "program": "dft", "energy_above_hull_meV_per_atom": 0, "magnetic_order": "antiferromagnetic"}, "notes_on_the_results": {"notes": ["In the calculated order, spins are opposed in all of the Co–Co pairs at 6.03 Å and in all at 7.62 Å. The real crystal's pattern can be another.", "It isn't an altermagnet, since an inversion takes one spin's atoms to the other's, which makes the two spins' bands the same at every k-point. None of the orders that were searched is one."]}}